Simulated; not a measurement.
{"formula": "LiCoFeO4", "space_group": "Imma", "property": "magnetic ground state among collinear orders", "method": {"name": "r²SCAN+U (U = 2.3 eV on Co and 2.5 eV on Fe)", "program": "dft", "known_error": "On oxides and halides with a U in our tests, it told rightly whether a magnet has a net moment or is an antiferromagnet in 158 of 184, missed measured ordered moments by 0.3 μB on average, and gave an order to 10 of 11 that really have none. Its competing phases and elements may have used any of our builds. Put on one zero, their energies agreed within 0.13 meV per atom in nine of ten, but about one magnetic run in fifty ended in another state."}, "notes": ["The moments are spins alone, and a site's is that within a sphere whose radius is about 0.4 of its atom's shortest bond.", "In our tests on oxides, the gap in r²SCAN with a U missed measured ones by 0.5 eV on average, and was about as often too wide as too narrow."], "caution": "Some of these results are doubtful; see the notes after them.", "structure": {"cell": {"a": 5.685, "b": 5.723, "c": 7.878}, "sites": [["Li", "4e", 0, 0.25, 0.6285], ["Co", "4c", 0.25, 0.25, 0.25], ["Fe", "4a", 0, 0, 0], ["O", "8h", 0, 0.0279, 0.2348], ["O", "8i", 0.2211, 0.25, 0.0079]], "relaxed_in": "r²SCAN+U (U = 2.3 eV on Co and 2.5 eV on Fe)", "starting_structure": "a calculated one from the Materials Project"}, "values": {"magnetic_order": "antiferromagnetic", "kind_of_order_is_decided_in_this_method": true, "net_moment_μB_per_formula_unit": 0.0, "site_moments_μB": {"Fe": [1.94, -1.94]}, "list_of_orders": [{"order": "the ground state's order (spins opposed in all of the Fe–Fe pairs at 2.86 Å, none at 4.86 Å and none at 5.69 Å)", "energy_meV_per_magnetic_atom": -19.0}, {"order": "spins opposed in all of the Fe–Fe pairs at 2.86 Å, half at 4.86 Å and all at 5.69 Å", "energy_meV_per_magnetic_atom": -17.6}, {"order": "spins opposed in all of the Fe–Fe pairs at 2.86 Å, all at 4.86 Å and none at 5.69 Å", "energy_meV_per_magnetic_atom": -15.9}, {"order": "spins opposed in half of the Fe–Fe pairs at 2.86 Å, half at 4.86 Å and all at 5.69 Å", "energy_meV_per_magnetic_atom": -9.1}, {"order": "parallel spins", "energy_meV_per_magnetic_atom": 0}]}, "ground_state": {"method": "r²SCAN+U", "program": "dft", "energy_above_hull_meV_per_atom": 56}, "notes_on_the_results": {"notes": ["By their coarse meshes of k-points, the list's energies can be several meV off.", "Learned potentials relaxed some other structures of this formula and put them higher, and DFT didn't calculate them, so one may still be lower.", "Spins are opposed in all of the Fe–Fe pairs at 2.86 Å. The spins form alternating (010) layers, 2.9 Å apart.", "This is the lowest state found from 14 collinear starts. The list's distances and energies, per Fe, are from rougher runs with fewer k-points, on the structure relaxed from parallel spins. With the two compared states relaxed and with the full k-points, this state lies 19.4 meV per Fe below parallel spins. The list leaves out further states, from −8.9 up.", "The electrons with a U may settle in several states, and this is the lowest that a search found in this cell. With parallel spins, the high-spin state, with moments of up to 3.9 μB, lies 19 meV per atom higher."]}}